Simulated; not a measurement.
{"formula": "La2Pd3Al", "space_group": "P6_3/mmc", "property": "Bader charges", "method": {"name": "r²SCAN, with Bader's analysis of the density", "program": "our DFT code", "known_error": "In our tests on over 100 crystals, our DFT code's and VASP's mean charges of an element differed by 0.01 e in the median, and by about 0.3 e at most, in perchlorates, where our DFT code's match a calculation with all the electrons."}, "notes": ["A Bader charge is not an oxidation state: in a salt it's usually smaller, and in an alloy it also counts how the atoms share the space.", "Our own script averages the atoms' charges, and gives any maximum of the density on a bond between two like atoms of a non-metal or metalloid to those atoms.", "Electrons between the atoms, as in an electride, count as an atom's unless the density has a maximum there."], "values": {"mean_charges_e": {"La": 1.28, "Pd": -1.16, "Al": 0.9}, "mean_basin_volumes_Å3": {"La": 21.3, "Pd": 22.1, "Al": 12.4}}, "structure": {"cell": {"a": 5.751, "c": 8.462}, "sites": [["La", "4f", "1/3", "2/3", 0.0616], ["Pd", "6h", 0.8342, 0.6684, 0.25], ["Al", "2a", 0, 0, 0]], "relaxed_in": "r²SCAN", "starting_structure": "a calculated one from the Alexandria database"}, "ground_state": {"method": "r²SCAN", "program": "our DFT code", "energy_above_hull_meV_per_atom": 54, "magnetic_order": "none"}, "run_times": {"this_property": ["Our DFT code, r²SCAN single point with Bader charges (12 atoms, 486 k-points): 35 s on 4 vCPUs (AMD EPYC)."]}}